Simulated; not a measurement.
{"material": "Pd(001) on Ta₂O₅(110) (B-type pentoxide structure)", "family": "metal films on oxides and halides", "design": {"metal": "Pd(001)", "substrate": "Ta2O5(110)"}, "interface": "Pd(001) on Ta₂O₅(110) (B-type pentoxide structure)", "metal_structure": "fcc", "model": "A clean film on a clean face, at 0 K. It is strained to a common cell with at least six of its atoms to a layer, and never to a smaller one or a multiple of that, even where the two lattices match, so it usually meets the face at many different sites. The work of adhesion is the work to part them, or twice the metal's surface energy if that is less. The contact angle follows from it by the Young–Dupré equation.", "method": "r²SCAN+rVV10 with PAW at 450 eV, in the DFT code. The learned potential PET-MAD searched for the face's reconstruction and the film's placing, and DFT relaxed the lowest that it found, with the ceramic's lower half held and the film's outer layers rigid. There is no dipole correction. Each material's crystal and surface energy, and an insulator's band edges, were calculated once beforehand, and aren't among this design's timed runs.", "check_against_measurements": {"summary": "The work of adhesion was compared with published wetting, mostly read at second hand (Harding 1970, Ogino 1973, Li 1992, Gladkikh 2015, and others). Nearly all is of liquid drops, whose works were divided by 0.78, the median ratio of the liquids' measured tensions to the calculated surface energies. On 46 pairs, changes were 0.73 J/m² off, against 0.84 for predicting none, but changes of substrate alone were no better than predicting none, and Fe, Co and Ni on silica came out about 1 J/m² too low. So the least change is supported only for a change of metal. A single contact angle, fitted to all pairs, does better, at 0.60. Pairs that reacted in the laboratory were left out, though some are allowed here, such as Ti on MgO. The angle was not scored, and the height and the barrier are unchecked. Three pairs that were found later, on Y₂O₃ and BaTiO₃, were missed by 0.4 to 0.6 J/m², and leave those figures nearly as they are. Only 16 of the listed crystals were compared, so the rest are unchecked, as are films of Sb, Bi and compounds.", "properties": {"work of adhesion": {"bar": "missed, with an error in a change of 0.73 J/m² where at most 0.45 was allowed, and 73% of signs right where 80% were needed", "least_change_taken_as_resolved": "0.8 J/m²"}}, "failed": {"a work of adhesion's change between two substrates": "an error in a change of 0.68 J/m², against a bar of 0.45 and 0.60 for predicting no change"}}, "warnings": ["There is no Hubbard U, and no spin unless the metal is a magnet, so electrons that pass to the oxide's cations are poorly described."], "work_of_adhesion_J_per_m2": 1.25, "work_to_part_J_per_m2": 1.25, "work_to_part_before_sides_relax_J_per_m2": 1.54, "work_to_part_by_PET_MAD_J_per_m2": 0.78, "given_back_as_sides_relax_J_per_m2": {"film": 0.03, "ceramic": 0.26}, "contact_angle_degrees": 114, "metal_surface_energy_J_per_m2": 2.1, "ceramic_surface_energy_mean_of_both_faces_J_per_m2": 1.43, "first_layer_above_highest_ceramic_atom_angstrom": 1.96, "first_layer_to_nearest_ceramic_atom": {"Pd–O": {"least_angstrom": 2.17, "mean_angstrom": 2.64, "film_atoms": 10, "film_atoms_near_the_least": 4, "near_means_within_angstrom": 0.35}, "Pd–Ta": {"least_angstrom": 2.55, "mean_angstrom": 3.21, "film_atoms": 10, "film_atoms_near_the_least": 3, "near_means_within_angstrom": 0.35}}, "in_the_top_angstrom_of_a_cell_of_the_bare_face": "2 O and 1 Ta", "area_angstrom2": 73.3, "film_principal_strains": [-0.0027, -0.0289], "angle_as_laid_between_film_shortest_in_plane_bond_and_face_shortest_repeat_degrees": 14.4, "k_mesh": [4, 3, 1], "electron_barrier_with_HSE06_edges_eV": 2.27, "ceramic_HSE06_gap_on_its_mesh_eV": 4.79, "barrier_range_over_the_middle_atoms_eV": 0.71, "barrier_definition": "The bulk's HSE06 conduction edge, lined up on the electrostatic potential at the slab's middle atoms, less the slab's r²SCAN+rVV10 Fermi level. The range is the span of those atoms' line-ups. That span is between single sites of a thin, relaxed slab, and isn't the mean's error. In 173 test designs the innermost atoms alone moved the mean by at most about 0.25 eV.", "bulk_HSE06_and_r2SCAN_edges_seconds_on_16_CPUs": 100, "crystals": ["Ta₂O₅ is indexed in C2/c, with a = 12.782 Å, b = 4.846 Å, c = 5.512 Å, β = 104.2°, as DFT relaxed it. It started from the Crystallography Open Database's entry 1528678, of Nb2O5, which PET-MAD relaxed first."], "structure_relaxed_by_PET_MAD": {"cell_angstrom": [[3.944, 6.652, 0.0], [-7.081, 6.652, 0.0], [0.0, 0.0, 27.338]], "elements": ["O", "O", "Ta", "Ta", "O", "O", "O", "O", "O", "O", "Ta", "Ta", "O", "O", "O", "O", "Ta", "Ta", "O", "O", "O", "O", "O", "O", "Ta", "Ta", "O", "O", "O", "O", "Ta", "Ta", "O", "O", "O", "O", "O", "O", "Ta", "Ta", "O", "O", "O", "O", "Ta", "Ta", "O", "O", "O", "O", "O", "O", "Ta", "Ta", "O", "O", "Pd", "Pd", "Pd", "Pd", "Pd", "Pd", "Pd", "Pd", "Pd", "Pd", "Pd", "Pd", "Pd", "Pd", "Pd", "Pd", "Pd", "Pd", "Pd", "Pd", "Pd", "Pd", "Pd", "Pd", "Pd", "Pd", "Pd", "Pd", "Pd", "Pd", "Pd", "Pd", "Pd", "Pd", "Pd", "Pd", "Pd", "Pd", "Pd", "Pd"], "positions_angstrom": [[-0.274, 4.627, 5.5], [-1.843, 11.279, 5.5], [0.214, 2.833, 6.097], [-1.355, 9.485, 6.097], [0.276, 0.993, 5.628], [-1.292, 7.646, 5.628], [-4.356, 7.229, 6.55], [1.156, 7.229, 6.55], [-5.182, 9.727, 6.663], [0.33, 9.727, 6.663], [-0.492, 6.116, 6.748], [-6.004, 6.116, 6.748], [-2.522, 9.365, 7.479], [-0.954, 2.713, 7.479], [-3.576, 12.152, 7.644], [-2.007, 5.5, 7.644], [-4.186, 8.483, 7.968], [1.326, 8.483, 7.968], [0.696, 5.204, 8.106], [-4.816, 5.204, 8.106], [-5.988, 7.617, 8.439], [-0.476, 7.617, 8.439], [-3.198, 7.279, 9.082], [2.314, 7.279, 9.082], [2.202, 5.169, 9.203], [-3.31, 5.169, 9.203], [-4.515, 9.947, 9.241], [-2.947, 3.295, 9.241], [-0.155, 2.982, 10.258], [-1.711, 9.64, 10.249], [0.141, 1.152, 10.21], [-1.43, 7.807, 10.205], [-3.087, 12.268, 10.271], [-1.518, 5.613, 10.279], [1.272, 5.317, 10.956], [-4.238, 5.328, 10.946], [-5.372, 7.789, 11.226], [0.138, 7.768, 11.22], [-0.572, 4.465, 11.49], [-2.13, 11.125, 11.481], [-2.639, 7.47, 11.721], [2.875, 7.453, 11.728], [-3.708, 10.256, 12.15], [-2.15, 3.596, 12.154], [-4.232, 6.848, 12.496], [1.276, 6.834, 12.492], [0.516, 3.286, 12.885], [-1.06, 9.946, 12.878], [-0.367, 5.752, 12.878], [-5.876, 5.772, 12.85], [2.13, 5.469, 13.761], [-3.365, 5.467, 13.706], [-4.91, 10.168, 13.56], [-3.352, 3.507, 13.562], [-4.43, 8.21, 13.874], [1.046, 8.207, 13.836], [-0.886, 19.544, 15.821], [-2.883, 16.267, 15.867], [-5.476, 15.617, 15.819], [-3.516, 18.938, 15.806], [-6.122, 18.316, 15.79], [-8.738, 17.595, 15.894], [-4.158, 21.613, 15.885], [-6.746, 21.0, 15.854], [-2.265, 13.599, 15.888], [-0.288, 16.942, 16.035], [-3.258, 11.968, 17.919], [-1.324, 15.258, 17.915], [-3.923, 14.596, 17.86], [-1.971, 17.944, 17.902], [-4.562, 17.267, 17.817], [-7.112, 16.61, 17.874], [-2.558, 20.586, 17.86], [-5.158, 19.93, 17.848], [-7.737, 19.26, 17.878], [-5.747, 22.578, 17.918], [-0.949, 19.594, 19.892], [-2.921, 16.268, 19.892], [-5.52, 15.603, 19.892], [-3.548, 18.929, 19.892], [-6.147, 18.264, 19.892], [-8.747, 17.598, 19.892], [-4.176, 21.59, 19.892], [-6.775, 20.925, 19.892], [-2.293, 13.607, 19.892], [-0.321, 16.933, 19.892], [-3.279, 11.944, 21.838], [-1.307, 15.27, 21.838], [-3.907, 14.605, 21.838], [-1.935, 17.931, 21.838], [-4.534, 17.266, 21.838], [-7.133, 16.601, 21.838], [-2.562, 20.592, 21.838], [-5.161, 19.927, 21.838], [-7.761, 19.262, 21.838], [-5.789, 22.588, 21.838]]}, "structure_relaxed_by_DFT": {"cell_angstrom": [[3.944, 6.652, 0.0], [-7.081, 6.652, 0.0], [0.0, 0.0, 27.338]], "elements": ["O", "O", "Ta", "Ta", "O", "O", "O", "O", "O", "O", "Ta", "Ta", "O", "O", "O", "O", "Ta", "Ta", "O", "O", "O", "O", "O", "O", "Ta", "Ta", "O", "O", "O", "O", "Ta", "Ta", "O", "O", "O", "O", "O", "O", "Ta", "Ta", "O", "O", "O", "O", "Ta", "Ta", "O", "O", "O", "O", "O", "O", "Ta", "Ta", "O", "O", "Pd", "Pd", "Pd", "Pd", "Pd", "Pd", "Pd", "Pd", "Pd", "Pd", "Pd", "Pd", "Pd", "Pd", "Pd", "Pd", "Pd", "Pd", "Pd", "Pd", "Pd", "Pd", "Pd", "Pd", "Pd", "Pd", "Pd", "Pd", "Pd", "Pd", "Pd", "Pd", "Pd", "Pd", "Pd", "Pd", "Pd", "Pd", "Pd", "Pd"], "positions_angstrom": [[-0.274, 4.627, 5.5], [-1.843, 11.279, 5.5], [0.214, 2.833, 6.097], [-1.355, 9.485, 6.097], [0.276, 0.993, 5.628], [-1.292, 7.646, 5.628], [-4.356, 7.229, 6.55], [1.156, 7.229, 6.55], [-5.182, 9.727, 6.663], [0.33, 9.727, 6.663], [-0.492, 6.116, 6.748], [-6.004, 6.116, 6.748], [-2.522, 9.365, 7.479], [-0.954, 2.713, 7.479], [-3.576, 12.152, 7.644], [-2.007, 5.5, 7.644], [-4.186, 8.483, 7.968], [1.326, 8.483, 7.968], [0.696, 5.204, 8.106], [-4.816, 5.204, 8.106], [-5.988, 7.617, 8.439], [-0.476, 7.617, 8.439], [-3.198, 7.279, 9.082], [2.314, 7.279, 9.082], [2.202, 5.169, 9.203], [-3.31, 5.169, 9.203], [-4.515, 9.947, 9.241], [-2.947, 3.295, 9.241], [-0.151, 2.994, 10.236], [-1.705, 9.646, 10.23], [0.128, 1.159, 10.195], [-1.444, 7.809, 10.192], [-3.092, 12.271, 10.268], [-1.523, 5.615, 10.275], [1.264, 5.319, 10.945], [-4.246, 5.326, 10.935], [-5.391, 7.772, 11.213], [0.12, 7.757, 11.21], [-0.587, 4.458, 11.494], [-2.146, 11.116, 11.478], [-2.657, 7.482, 11.701], [2.857, 7.473, 11.708], [-3.714, 10.243, 12.119], [-2.164, 3.595, 12.13], [-4.233, 6.833, 12.481], [1.275, 6.834, 12.478], [0.473, 3.281, 12.87], [-1.09, 9.94, 12.87], [-0.385, 5.757, 12.873], [-5.891, 5.764, 12.848], [2.12, 5.459, 13.697], [-3.365, 5.459, 13.666], [-4.938, 10.156, 13.52], [-3.377, 3.499, 13.54], [-4.462, 8.214, 13.821], [1.04, 8.218, 13.808], [-0.891, 19.534, 15.739], [-2.865, 16.286, 15.778], [-5.464, 15.619, 15.777], [-3.527, 18.942, 15.699], [-6.128, 18.311, 15.752], [-8.741, 17.603, 15.76], [-4.16, 21.623, 15.787], [-6.745, 21.015, 15.775], [-2.277, 13.61, 15.788], [-0.276, 16.952, 15.957], [-3.25, 11.982, 17.818], [-1.314, 15.262, 17.814], [-3.909, 14.605, 17.775], [-1.959, 17.96, 17.804], [-4.538, 17.281, 17.75], [-7.112, 16.622, 17.78], [-2.553, 20.591, 17.763], [-5.151, 19.939, 17.759], [-7.739, 19.27, 17.783], [-5.741, 22.584, 17.823], [-0.943, 19.602, 19.774], [-2.915, 16.276, 19.774], [-5.514, 15.611, 19.774], [-3.542, 18.937, 19.774], [-6.141, 18.272, 19.774], [-8.74, 17.607, 19.774], [-4.169, 21.598, 19.774], [-6.769, 20.933, 19.774], [-2.287, 13.615, 19.774], [-0.315, 16.941, 19.774], [-3.273, 11.952, 21.719], [-1.301, 15.278, 21.719], [-3.9, 14.613, 21.719], [-1.929, 17.939, 21.719], [-4.528, 17.274, 21.719], [-7.127, 16.609, 21.719], [-2.556, 20.6, 21.719], [-5.155, 19.935, 21.719], [-7.755, 19.27, 21.719], [-5.783, 22.596, 21.719]]}, "run_times": ["search of a film's placings with PET-MAD (96 atoms): 100 s on 16 vCPUs (AMD EPYC).", "r²SCAN+rVV10 relaxation of a slab, 5 runs (40 to 96 atoms): 55 to 315 s each on 16 vCPUs (AMD EPYC).", "r²SCAN+rVV10 levels of a slab (96 atoms): 79 s on 16 vCPUs (Intel Xeon)."]}